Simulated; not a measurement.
{"property": "XPS core-level shifts at a defect", "host": "α-quartz SiO₂", "formula": "SiO2", "space_group": "P3_221", "defect": "S on a site of O next to an interstitial F", "symbol": "S_O–F_i(+1)", "charge": 1, "series": ["Core-level shifts of F in α-quartz SiO₂", "Core-level shifts of S in α-quartz SiO₂", "Core-level shifts of the host's atoms around a guest on a site of O next to an interstitial F in α-quartz SiO₂"], "method": "Every value is calculated by DFT, and not measured, in the plane-wave PAW program VASP 6.6.1. The cell has 144 sites, on a lattice from r²SCAN in our DFT code, with one mean-value k-point, a cutoff of 410 eV and the PAW files F, O, S_GW and Si_GW. The start is the lowest state of this charge in an earlier search of many sites, shapes and spins, in r²SCAN and HSE06. Its relaxation is in the meta-GGA r²SCAN, as a closed shell. That state's bonds, charges and core levels are used to choose at most three atoms, within 5.5 Å of the defect. On that structure, r²SCAN, the screened hybrid HSE06 and the GGA PBEsol give each one's binding energy as the difference of two total energies (ΔSCF), without and with a whole core hole. Its electron leaves the cell, the valence electrons relax, and the atoms and the other core electrons are held. The hole has no spin, and there is no spin–orbit coupling. Such an energy holds a constant of the PAW file, so only its shift is given, from a reference in the same supercell. Our own code aligns each cell with the perfect one by its far atoms' core levels, and takes out the potential of a charged defect's images, as Kumagai and Oba's point charges (Phys. Rev. B 89, 195205) in the crystal's calculated static permittivity. Bader charges are from critic2, with the smooth valence density summed in the whole density's basins, so they can differ from all-electron ones. The warm-ups start from neutral atoms' density, which in a charged cell draws a harmless warning from VASP's mixer (BRMIX).", "definitions": "A positive shift is to a higher binding energy. It's that between two peaks of one sample, with one Fermi level, in the limit of few defects. A defect that moves the Fermi level also moves all the peaks together, which isn't counted. A charged defect's own potential is counted, with no screening by free carriers or by a nearby defect of the other sign. The initial-state part is from the Kohn–Sham core level in the ground state, and the screening part is the rest, which is negative where the electrons screen the hole better than at the reference. The final state is the one that an SCF with a closed shell reached, and there are no satellites, widths or intensities. Few atoms lie beside a dilute defect, so a shift doesn't show that its peak could be seen. A small v is a vacancy.", "lab_check": "This method missed its lab check, whose mark was a mean miss of 25%. On 36 shifts of a host's atom with one or two known bonds changed, r²SCAN's mean miss was 0.63 eV, or 56% of the measured shifts' mean size (59% in HSE06 and 52% in PBEsol). Of the 34 that were measured at 0.3 eV or more, it gave 33 the right sign and 1 almost no shift, but it gave the smaller shift of Si–H in silicon the wrong sign. All are lines of O, C, Si, Ge or As, so no metal's line was checked, and none was measured at a lone defect in a bulk crystal. They are of the same bond at a surface, at an interface or in a film, where its strain, screening and charge differ. Our shift was too large in 13 of the 14 where our defect was charged (mostly O–H), and too small in 15 of the 22 where it was neutral. On 6 shifts between two forms of a guest, mostly in heavily doped or implanted samples, r²SCAN's mean miss was 2.55 eV (89%), with every sign right. Most of that miss is from two shifts in SiO₂ between forms of opposite charge, which it made about 2.5 times too large.", "known_error": "In our tests in r²SCAN, a cell about twice as large moved 35 shifts at 16 charged defects by a mean 0.02 eV (1.5% of their mean size) and at most 0.08, and 12 shifts at 6 neutral ones by a mean 0.04 eV (6%) and at most 0.15, at a deep defect in silicon. A cutoff of 600 eV with harder PAW files for the light elements moved 20 shifts by a mean 0.01 eV (0.7%). Like atoms' core levels in the perfect cells differ by up to 0.04 eV, and mostly by under 0.01, so a shift of under 0.1 eV means little. Searching 61 defects again, with three times the random moves, found a lower state at 7 of their 183 stable charges (4%).", "notes": ["A list of an atom's neighbours stops at twelve or fourteen, and may skip mere contacts, so more atoms can lie within its range of lengths.", "In our tests on a few gas molecules, the frozen core of this PAW file for S made S 2p shifts about 6% larger than all-electron ΔSCF's in PySCF.", "In our tests on a few gas molecules, the frozen core of this PAW file for Si made Si 2p shifts about 10% larger than all-electron ΔSCF's in PySCF with bonds to F or Cl, and about 20% with bonds to O."], "lines": [{"line": "F 1s", "atom": "F1", "which": "the defect's own F", "neighbours_in_r²SCAN": "1 S at 1.63 Å", "Bader_charge_in_r²SCAN_e": -0.66, "against": "the line of F_O(+1) in the same crystal", "note": "With the hole the lowest empty level lies only 0.14 eV in r²SCAN and 0.10 eV in PBEsol above the highest filled one, at this k-point, and the far atoms feel only part of the charge that they do of a hole in the perfect crystal (71% in PBEsol). So some charge may have fallen towards that hole, or another final state may lie close by, and this shift is less sure.", "shift_eV": {"r²SCAN": -2.24, "HSE06": -2.12, "PBEsol": -2.22}, "agreement_between_methods": "The three methods agree on the sign. They span 0.12 eV, or 5% of their mean size.", "parts_in_r²SCAN_eV": {"initial_state": -1.2, "screening": -1.04}, "alignment_and_images_included_in_r²SCAN_eV": 0.11, "reference_sites_in_r²SCAN": [{"neighbours": "2 Si at 1.74 to 1.77 Å", "Bader_charge_e": -0.88}]}, {"line": "S 2p", "atom": "S2", "which": "the defect's own S", "neighbours_in_r²SCAN": "1 F at 1.63 Å and 2 Si at 2.22 to 2.23 Å", "Bader_charge_in_r²SCAN_e": -0.08, "against": "the line of S_O(0) in the same crystal", "note": "With the hole the lowest empty level lies only 0.04 eV in r²SCAN and 0.06 eV in PBEsol above the highest filled one, at this k-point, and the far atoms feel only part of the charge that they do of a hole in the perfect crystal (53% in PBEsol). So some charge may have fallen towards that hole, or another final state may lie close by, and this shift is less sure.", "shift_eV": {"r²SCAN": 4.6, "HSE06": 4.92, "PBEsol": 4.32}, "agreement_between_methods": "The three methods agree on the sign. They span 0.60 eV, or 13% of their mean size.", "parts_in_r²SCAN_eV": {"initial_state": 4.75, "screening": -0.15}, "alignment_and_images_included_in_r²SCAN_eV": 0.76, "reference_sites_in_r²SCAN": [{"neighbours": "2 Si at 2.07 to 2.08 Å", "Bader_charge_e": -1.39}]}, {"line": "Si 2p", "atom": "Si4", "which": "the Si whose bonds the defect changes most, or one of several such, which is on or near a site of its own, 2.2 Å from the nearest part of the defect", "neighbours_in_r²SCAN": "3 O at 1.58 to 1.59 Å and 1 S at 2.23 Å", "Bader_charge_in_r²SCAN_e": 3.13, "against": "the line of Si in the perfect crystal", "shift_eV": {"r²SCAN": 1.21, "HSE06": 1.3, "PBEsol": 1.18}, "agreement_between_methods": "The three methods agree on the sign. They span 0.12 eV, or 10% of their mean size.", "parts_in_r²SCAN_eV": {"initial_state": 1.6, "screening": -0.39}, "alignment_and_images_included_in_r²SCAN_eV": 0.82, "reference_sites_in_r²SCAN": [{"neighbours": "4 O at 1.61 to 1.62 Å", "Bader_charge_e": 3.23}]}], "structure_in_r²SCAN": {"shape": "One F lies between the sites, with 1 S at 1.63 Å, 7 O at 2.49 to 2.76 Å and 4 Si at 2.64 to 2.83 Å. One S lies 0.52 Å from a 2-fold site of O, with 1 F at 1.63 Å, 2 Si at 2.22 to 2.23 Å and 1 O at 2.84 Å. Those two atoms are 1.63 Å apart.", "largest_force_eV_per_Å": 0.02, "triplet_above_the_closed_shell_at_this_structure_and_k_point_eV": 3.23, "nearest_and_most_shifted_atoms": {"columns": "atom, x, y and z (Å from the defect's middle), Bader charge (e), and initial-state shift (eV; F 1s, O 1s, S 2p and Si 2p) from its own site in the perfect crystal, or for one of the defect's own atoms from its reference", "rows": ["F1 -0.658 -0.024 -0.483 -0.66 -1.20", "S2 0.658 0.024 0.483 -0.08 +4.75", "Si3 1.084 2.153 0.013 +3.13 +1.51", "Si4 -0.714 -0.400 2.184 +3.13 +1.60", "O5 0.509 -0.908 -2.497 -1.61 +0.64", "O6 -2.508 1.693 -0.610 -1.61 +0.63", "O7 -1.520 -1.538 1.415 -1.59 +1.45", "O8 -0.025 2.468 -1.072 -1.59 +1.40", "Si9 -1.474 2.141 -1.760 +3.24 +0.91", "O10 -1.309 0.986 -2.875 -1.61 +0.75", "O11 -0.066 -2.667 -0.537 -1.61 +0.93", "Si12 -1.542 -2.554 0.111 +3.23 +1.03", "O13 -2.538 -1.978 -1.013 -1.61 +0.72", "O14 2.554 1.969 -0.555 -1.61 +1.26", "O15 0.307 -0.855 3.310 -1.61 +1.41", "Si16 0.930 -2.283 -1.770 +3.23 +0.74", "O17 1.003 2.994 1.357 -1.60 +1.37", "O18 -1.508 0.927 2.532 -1.60 +1.45"]}, "references": {"F_O(+1)": "One F lies on a 2-fold site of O, with 2 Si at 1.74 to 1.77 Å.", "S_O(0)": "One S lies 0.62 Å from a 2-fold site of O, with 2 Si at 2.07 to 2.08 Å."}, "primitive_cell_Å": ["4.9192 0.0000 0.0000", "-2.4596 4.2602 0.0000", "0.0000 0.0000 5.4160"], "supercell_matrix": [[-2, 1, 0], [-2, -3, 0], [2, 1, 2]], "nearest_image_Å": 13}, "run_times": ["r²SCAN relaxation in VASP, with core levels and a triplet's single point, 3 runs (144 to 145 atoms): 1,154 to 1,418 s each on 16 vCPUs (AMD EPYC).", "r²SCAN relaxation of the perfect cell in VASP, with core levels and Bader charges (144 atoms): 271 s on 16 vCPUs (Intel Xeon).", "r²SCAN single point in VASP, and its Bader charges in critic2, 4 runs (144 to 145 atoms): 183 to 200 s each on 16 vCPUs (AMD EPYC).", "r²SCAN single points without a core hole and with each, in VASP, from a semilocal warm-up, 5 runs (144 to 145 atoms): 193 to 650 s each on 16 vCPUs (AMD EPYC, Intel Xeon).", "HSE06 single point without a core hole, in VASP, from a semilocal warm-up, 4 runs (144 to 145 atoms): 603 to 799 s each on 16 vCPUs (AMD EPYC).", "HSE06 single point with a core hole, in VASP, from a semilocal warm-up, 7 runs (144 to 145 atoms): 463 to 1,388 s each on 16 vCPUs (AMD EPYC, Intel Xeon).", "PBEsol single points without a core hole and with each, in VASP, from a semilocal warm-up, 5 runs (144 to 145 atoms): 118 to 511 s each on 16 vCPUs (AMD EPYC).", "PBEsol single point without a core hole, in VASP, from a semilocal warm-up (144 atoms): 74 s on 16 vCPUs (Intel Xeon)."]}